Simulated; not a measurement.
{"compound": "La(C9H15O2)3(bipy)", "formula": "C37H53LaN2O6", "g_per_mol": 760.7, "ligands_with_charges_guessed_from_their_bond_lengths": {"C9H15O2": "CC(C)C(=O)C=C([O-])C(C)C, bound by 2 O in the start", "bipy": "c1ccnc(c1)-c1ccccn1, bound by 2 N in the start"}, "crystal": "This packing is hypothetical. The start is the measured structure of Er(C9H15O2)3(bipy) (at 293 K, P. Martin-Ramos et al., 2013, doi:10.1039/C3TC30686K; COD 7233509), with its Er replaced by La. A real crystal of the compound, if there is one, may pack or join in another way, which would probably make it less volatile. As it's used here, it's in P-1 and is made of molecules, with 4 C37H53LaN2O6 in a primitive cell.", "method": "Plane-wave PAW DFT in VASP 6.6.1, at 520 eV, without spin–orbit coupling. rev-vdW-DF2 relaxed the crystal, with its cell and in its starting symmetry unless a mode at Γ proved clearly unstable, and the free molecule. r²SCAN-D4, r²SCAN+rVV10 and, in all but the dearest crystals, PBE0-D4 are single points on those structures. The compound is taken to stay this crystal and to evaporate whole: melting, other crystal forms, the loss of a ligand and decomposition weren't calculated, so a value doesn't show that it can be sublimed. Each molecule is in a cube that keeps it over 9 Å from its images, with a dipole correction. The crystal's k-mesh is 2×1×1 for its energies, in a primitive cell of 13.3×16.5×17.7 Å, and repeats over at least 10.5 Å for its relaxation. PBE0's exact exchange is cut off at 7 Å in both phases. No larger or smaller molecule was tried in the vapour. Its vibrations weren't calculated, so it has no vapour pressure, and the crystal's stability is untested.", "known_errors": ["In a check against measurements, rev-vdW-DF2 met our marks for enthalpies and temperatures, but missed our mark for changes between like compounds. They're mostly halides, carbonyls, cyclopentadienyls and β-diketonates, with no amide or alkoxide. Some vibrations, single points and gases' shapes were redone after its first scores.", "On 69 measured crystals the enthalpy's mean error was 13% in rev-vdW-DF2, 13% in r²SCAN-D4, 19% in r²SCAN+rVV10 and 11% in PBE0-D4, with biases of +8%, +3%, +17% and +3%. Part of that is the measurements', as two of one compound differ by 13% on average, in the 39 that have several. In rev-vdW-DF2 the change between 92 like pairs was off by 14 kJ/mol (81% of its mean size), with the right sign in 40 of the 53 changes of 10 kJ/mol or more.", "On 29, the kelvins at which a measured pressure is reached were off by 8%, 12%, 8% and 12%, in that order of methods, and the pressures by a mean 1.0, 1.6, 1.0 and 1.7 powers of ten. For the 16 metal-organics, hypothetical packings included, log10 of the calculated pressure over the measured one averaged +1.2, +1.9, +0.1 and +2.4, and 9 M(acac)3's entropies of sublimation were 12 to 20% too high, which r²SCAN+rVV10's high enthalpies offset.", "Hypothetical packings were off by 24% in 25 enthalpies and 15% in 6 temperatures, in rev-vdW-DF2. The worst temperature, ZrBr4's, was off by -44%.", "A second DFT program, our DFT code, repeated 44 early crystals' static energies on the same structures. It differed by a mean 1.5% in r²SCAN+rVV10, but was always lower in rev-vdW-DF2: by 4 to 7% for compounds with carbon, and by up to 18% for halides.", "In small crystals, 680 eV (six tested) or finer grids (five) moved the static energies by 0.6% at most. Another 3 Å on the least vacuum and the mesh's least repeat (eleven) moved them by up to 0.3%, or 2% in SbI3. A larger cell for the vibrations moved six crystals' entropies by up to 1.6%, and their lowest optical modes by up to 7%, but in 39 whose first cell had forces of over 0.04 eV/Å it moved the entropy by up to 6%, and in 17 of those a low mode by 10 to 58%. ", "For a random 30 early molecules of over 35 atoms, a longer search of the gas's shapes, from another seed, gained at most 0.6 kJ/mol (0.3% of the static energy). "], "spin": {"net_unpaired_electrons": "0", "about": "No other spin of the crystal's own molecule was calculated."}, "sublimation": [{"change": "La(C9H15O2)3(bipy), crystal → La(C9H15O2)3(bipy), gas", "static_energy_kJ_per_mol": {"rev-vdW-DF2": 197.9, "r²SCAN-D4": 179.4, "r²SCAN+rVV10": 205.9, "PBE0-D4": 173.6, "range": "32.3 kJ/mol, 17% of their mean size"}, "enthalpy_at_298_K_kJ_per_mol_guessed_as_2RT_less": {"rev-vdW-DF2": 193.0, "r²SCAN-D4": 174.5, "r²SCAN+rVV10": 200.9, "PBE0-D4": 168.7, "range": "32.2 kJ/mol, 17% of their mean size"}}], "parts_of_the_first_static_energy_kJ_per_mol": {"parting_the_rigid_molecules_in_rev-vdW-DF2": 216.5, "their_relaxing_in_the_gas_in_rev-vdW-DF2": -18.6, "the_D4_term_of_r²SCAN-D4": 124.9, "the_D4_term_of_PBE0-D4": 201.6}, "in_rev-vdW-DF2": {"mean_bonds_Å": {"relaxed_crystal": {"La–O": 2.464, "La–N": 2.732}, "gas": {"La–O": 2.452, "La–N": 2.74}}, "crystal": {"density_g_per_cm3": 1.313, "short_contacts_between_molecules_Å": {"O···H": 2.26, "C···H": 2.59, "H···H": 2.17, "La···C": 4.03}, "space_group": "P-1", "hall_symbol": "-P 1", "cell_Å_and_degrees": [13.318, 16.517, 17.731, 92.218, 97.395, 95.033], "fractional_sites": "La 0.1513 0.1607 0.8427; La 0.6412 0.3321 0.3397; O 0.1848 0.1661 0.7097; O 0.3374 0.1990 0.8380; O 0.0357 0.2619 0.7990; O 0.1800 0.2813 0.9309; O 0.0253 0.1408 0.9327; O 0.0152 0.0592 0.7887; O 0.5912 0.3092 0.1974; O 0.7907 0.3333 0.2739; O 0.4716 0.3772 0.3180; O 0.5735 0.3474 0.4608; O 0.5619 0.1920 0.3465; O 0.7596 0.2511 0.4177; N 0.2420 0.0206 0.8343; N 0.2452 0.0994 0.9707; N 0.6770 0.4851 0.2910; N 0.7678 0.4511 0.4283; C 0.3420 0.8815 0.8144; C 0.3662 0.0613 0.1021; C 0.2765 0.9080 0.7546; C 0.2977 0.1199 0.1054; C 0.3549 0.9247 0.8846; C 0.3719 0.0210 0.0325; C 0.3643 0.1728 0.7091; C 0.0331 0.3533 0.9062; C 0.8803 0.0637 0.8645; C 0.2287 0.9781 0.7672; C 0.2397 0.1376 0.0379; C 0.3035 0.9943 0.8932; C 0.3086 0.0402 0.9675; C 0.2625 0.1634 0.6743; C 0.3965 0.1916 0.7873; C 0.9933 0.3155 0.8345; C 0.1228 0.3348 0.9507; C 0.9335 0.1096 0.9284; C 0.9230 0.0401 0.7995; C 0.1918 0.2228 0.5536; C 0.1745 0.0701 0.5666; C 0.5396 0.2938 0.8433; C 0.5405 0.1458 0.8754; C 0.8124 0.2641 0.7888; C 0.9042 0.3674 0.7154; C 0.2690 0.4159 0.0297; C 0.0930 0.4420 0.0543; C 0.8787 0.2124 0.0197; C 0.9362 0.0795 0.0653; C 0.8989 0.9035 0.7295; C 0.8536 0.0296 0.6614; C 0.2417 0.1499 0.5879; C 0.5109 0.2052 0.8138; C 0.8916 0.3384 0.7950; C 0.1592 0.3783 0.0284; C 0.8807 0.1218 0.9987; C 0.8571 0.9867 0.7366; C 0.7438 0.6145 0.2085; C 0.9080 0.5623 0.5179; C 0.6571 0.5638 0.1800; C 0.8678 0.4921 0.5486; C 0.7949 0.6013 0.2800; C 0.8766 0.5763 0.4420; C 0.7420 0.3375 0.1404; C 0.3946 0.3514 0.4298; C 0.6667 0.1265 0.4403; C 0.6267 0.4997 0.2233; C 0.7992 0.4377 0.5012; C 0.7590 0.5360 0.3204; C 0.8043 0.5203 0.3987; C 0.6361 0.3210 0.1387; C 0.8134 0.3392 0.2064; C 0.3929 0.3686 0.3526; C 0.4844 0.3451 0.4805; C 0.5763 0.1340 0.3915; C 0.7544 0.1822 0.4480; C 0.5461 0.4036 0.0404; C 0.4736 0.2603 0.0586; C 0.9758 0.2760 0.2375; C 0.9743 0.4291 0.2370; C 0.2930 0.4645 0.2736; C 0.2764 0.3137 0.2377; C 0.4805 0.4283 0.5988; C 0.5627 0.2960 0.6062; C 0.4444 0.0372 0.3111; C 0.4075 0.1040 0.4347; C 0.8869 0.2207 0.5600; C 0.9332 0.1518 0.4404; C 0.5706 0.3171 0.0607; C 0.9266 0.3472 0.1996; C 0.2919 0.3785 0.3038; C 0.4772 0.3406 0.5653; C 0.4883 0.0683 0.3920; C 0.8515 0.1585 0.4935; H 0.3821 0.8274 0.8065; H 0.4149 0.0467 0.1532; H 0.2631 0.8751 0.6991; H 0.2904 0.1526 0.1589; H 0.4036 0.9032 0.9326; H 0.4242 0.9741 0.0295; H 0.4232 0.1687 0.6721; H 0.9895 0.3993 0.9286; H 0.8012 0.0416 0.8673; H 0.1764 0.0016 0.7223; H 0.1865 0.1845 0.0365; H 0.1179 0.2276 0.5743; H 0.1789 0.2158 0.4909; H 0.2397 0.2802 0.5699; H 0.1560 0.0610 0.5042; H 0.1028 0.0710 0.5913; H 0.2133 0.0175 0.5878; H 0.4950 0.3081 0.8894; H 0.5234 0.3365 0.7979; H 0.6211 0.3039 0.8657; H 0.5196 0.0824 0.8533; H 0.5003 0.1564 0.9250; H 0.6233 0.1535 0.8941; H 0.7393 0.2793 0.7587; H 0.7996 0.2428 0.8452; H 0.8389 0.2133 0.7569; H 0.8300 0.3801 0.6852; H 0.9345 0.3196 0.6824; H 0.9569 0.4229 0.7183; H 0.2703 0.4668 0.9912; H 0.3173 0.3706 0.0109; H 0.3009 0.4401 0.0875; H 0.0931 0.4934 0.0165; H 0.1234 0.4663 0.1123; H 0.0136 0.4174 0.0552; H 0.8382 0.2444 0.9732; H 0.9570 0.2420 0.0318; H 0.8404 0.2197 0.0706; H 0.9326 0.0132 0.0540; H 0.9026 0.0907 0.1180; H 0.0169 0.1035 0.0752; H 0.9777 0.9110 0.7161; H 0.8525 0.8647 0.6834; H 0.8993 0.8714 0.7828; H 0.9313 0.0432 0.6472; H 0.8186 0.0875 0.6647; H 0.8092 0.9905 0.6149; H 0.3152 0.1460 0.5662; H 0.5513 0.1927 0.7646; H 0.8660 0.3878 0.8294; H 0.1604 0.3287 0.0690; H 0.8016 0.0936 0.9859; H 0.7794 0.9776 0.7522; H 0.7713 0.6635 0.1749; H 0.9636 0.6057 0.5526; H 0.6144 0.5733 0.1248; H 0.8898 0.4790 0.6080; H 0.8621 0.6419 0.3026; H 0.9065 0.6312 0.4171; H 0.7712 0.3446 0.0860; H 0.3224 0.3472 0.4532; H 0.6709 0.0714 0.4723; H 0.5595 0.4576 0.2038; H 0.7669 0.3808 0.5220; H 0.6157 0.4452 0.0426; H 0.4976 0.4281 0.0801; H 0.5043 0.4030 0.9826; H 0.4908 0.1978 0.0709; H 0.4269 0.2582 0.0023; H 0.4279 0.2805 0.1020; H 0.9420 0.2170 0.2102; H 0.9645 0.2760 0.2980; H 0.0580 0.2806 0.2338; H 0.9590 0.4338 0.2967; H 0.9427 0.4804 0.2070; H 0.0573 0.4350 0.2367; H 0.3582 0.4762 0.2418; H 0.2998 0.5113 0.3204; H 0.2227 0.4711 0.2351; H 0.2063 0.3208 0.1990; H 0.2706 0.2519 0.2592; H 0.3415 0.3197 0.2052; H 0.4795 0.4288 0.6609; H 0.4156 0.4596 0.5734; H 0.5506 0.4639 0.5878; H 0.6373 0.3286 0.6019; H 0.5633 0.2338 0.5814; H 0.5539 0.2923 0.6669; H 0.3809 0.9898 0.3120; H 0.5029 0.0109 0.2814; H 0.4161 0.0880 0.2785; H 0.3773 0.1559 0.4049; H 0.4405 0.1260 0.4929; H 0.3442 0.0575 0.4388; H 0.9532 0.2017 0.5965; H 0.8261 0.2275 0.5958; H 0.9076 0.2808 0.5383; H 0.9517 0.2113 0.4169; H 0.9073 0.1074 0.3923; H 0.0030 0.1321 0.4716; H 0.6171 0.2947 0.0183; H 0.9362 0.3454 0.1387; H 0.2297 0.3691 0.3391; H 0.4030 0.3081 0.5722; H 0.5177 0.0172 0.4238; H 0.8346 0.0985 0.5165"}, "gas": {"La(C9H15O2)3(bipy)": {"search": "The learned potential OrbMol-v2 relaxed 40 shaken starts, with any groups turned, and no other isomer tried. DFT relaxed the shape that it has in the crystal's start, and the potential's lowest. The second ended lower, by 5.7 kJ/mol.", "ligand_atoms_at_bonding_distance": "La has 2 N and 6 O", "dipole_D": 6.29, "structure_Å": "La -0.054 -0.101 -0.062; O -1.341 -1.386 1.582; O 1.410 -0.833 1.797; O -1.012 -1.672 -1.645; O 1.747 -1.163 -1.351; O -0.011 1.383 -2.025; O -2.227 0.986 -0.306; N -0.245 1.719 1.992; N 1.859 1.803 0.336; C -0.326 2.995 4.461; C 4.084 3.418 0.744; C -1.413 2.243 4.021; C 3.976 2.648 -0.412; C 0.795 3.109 3.643; C 3.061 3.374 1.687; C 0.058 -1.913 3.434; C 0.735 -2.583 -2.977; C -2.306 1.705 -2.578; C -1.324 1.620 2.777; C 2.840 1.856 -0.572; C 0.806 2.461 2.400; C 1.950 2.550 1.456; C -1.163 -1.916 2.731; C 1.272 -1.394 2.934; C -0.616 -2.400 -2.616; C 1.832 -1.985 -2.328; C -0.922 1.738 -2.847; C -2.883 1.358 -1.339; C -2.858 -3.726 2.433; C -3.497 -1.557 3.564; C 3.588 -2.332 3.033; C 3.066 -0.102 4.105; C -2.468 -2.029 -4.241; C -2.659 -3.850 -2.495; C 4.022 -1.081 -3.176; C 3.961 -3.101 -1.657; C 0.452 1.191 -4.869; C 0.326 3.565 -4.005; C -4.781 2.359 -0.039; C -4.923 -0.010 -0.918; C -2.383 -2.591 3.351; C 2.535 -1.506 3.784; C -1.709 -3.090 -3.427; C 3.244 -2.344 -2.785; C -0.439 2.248 -4.202; C -4.399 1.410 -1.182; H -0.347 3.491 5.433; H 4.955 4.055 0.911; H -2.313 2.132 4.628; H 4.752 2.657 -1.179; H 1.652 3.692 3.979; H 3.129 3.983 2.588; H 0.078 -2.390 4.416; H 0.947 -3.255 -3.811; H -2.981 2.023 -3.374; H -2.142 1.012 2.380; H 2.699 1.228 -1.456; H -3.114 -3.324 1.441; H -3.748 -4.218 2.855; H -2.074 -4.488 2.300; H -4.394 -2.036 3.988; H -3.772 -1.098 2.601; H -3.178 -0.759 4.253; H 3.821 -1.852 2.070; H 3.225 -3.351 2.826; H 4.515 -2.408 3.623; H 2.320 0.494 4.655; H 3.310 0.428 3.170; H 3.980 -0.163 4.717; H -3.294 -2.493 -4.802; H -1.804 -1.524 -4.961; H -2.883 -1.263 -3.569; H -3.460 -4.336 -3.074; H -3.116 -3.155 -1.775; H -2.125 -4.626 -1.924; H 4.138 -0.426 -2.300; H 3.504 -0.516 -3.967; H 5.026 -1.346 -3.542; H 4.988 -3.361 -1.957; H 3.430 -4.031 -1.399; H 4.006 -2.472 -0.755; H -0.090 0.245 -5.024; H 1.322 0.976 -4.229; H 0.812 1.550 -5.846; H -0.314 4.338 -3.553; H 0.699 3.945 -4.969; H 1.188 3.401 -3.338; H -4.332 2.010 0.904; H -5.874 2.392 0.088; H -4.424 3.383 -0.229; H -4.456 -0.418 -0.008; H -4.683 -0.688 -1.753; H -6.016 -0.001 -0.783; H -2.090 -3.012 4.328; H 2.278 -2.017 4.728; H -1.231 -3.801 -4.123; H 3.164 -3.003 -3.667; H -1.320 2.436 -4.839; H -4.835 1.787 -2.124"}}}, "run_times": ["r²SCAN single point on a molecule, to choose its spin, in VASP (99 atoms): 186 s on 32 vCPUs (Intel Xeon).", "rev-vdW-DF2 relaxation of a crystal and its cell in VASP, 2 runs (396 atoms): 9,200 to 10,998 s each on 32 vCPUs (AMD EPYC).", "single points on a crystal, up to r²SCAN+rVV10, in VASP (396 atoms): 4,817 s on 32 vCPUs (Intel Xeon).", "single points on a crystal, up to PBE0, in VASP (396 atoms): 14,372 s on 32 vCPUs (AMD EPYC).", "rev-vdW-DF2 single point on a molecule in its crystal's shape, in VASP, 2 runs (99 atoms): 312 to 319 s each on 32 vCPUs (AMD EPYC).", "a search of a molecule's shapes, with the learned potential OrbMol-v2 (99 atoms): 953 s on 8 vCPUs (AMD EPYC).", "rev-vdW-DF2 relaxation of a molecule in VASP, 2 runs (99 atoms): 2,080 to 13,984 s each on 32 vCPUs (AMD EPYC).", "single points on a molecule, up to r²SCAN+rVV10, in VASP (99 atoms): 1,309 s on 32 vCPUs (AMD EPYC).", "single points on a molecule, up to PBE0, in VASP (99 atoms): 2,108 s on 32 vCPUs (AMD EPYC)."]}